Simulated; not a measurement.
{"formula": "CoRuF6", "space_group": "R-3", "property": "lattice thermal conductivity", "of": {"temperature_K": 600}, "method": {"name": "the phonons' Boltzmann equation with three-phonon, four-phonon and isotope scattering but none by spins, and wave-like tunnelling between branches, on forces from r²SCAN+U", "program": "The DFT code, phono3py 4.13 and FourPhonon 1.3, with our own scripts for the force constants", "known_error": "Our test against measurement left out runs that failed such a check."}, "notes": ["The crystal is taken as perfectly ordered, and any mixing of its elements on one kind of site, as in a solid solution, would usually lower the conductivity, and greatly if their masses differ widely.", "Wavevectors q are in the reciprocal axes of the conventional cell.", "The remaining notes are on the crystal's structure and ground state.", "r²SCAN+U can choose the wrong magnetic order, or give one to a crystal that really has none."], "caution": "Some of these results are doubtful; see the notes after them.", "structure": {"cell": {"a": 5.019, "c": 13.707}, "sites": [["Co", "3a", 0, 0, 0], ["Ru", "3b", 0, 0, 0.5], ["F", "18f", 0.0125, 0.3645, 0.2487]], "relaxed_in": "r²SCAN+U (U = 2.3 eV on Co)", "starting_structure": "a calculated one, made by putting other elements into a structure from the Materials Project or the Crystallography Open Database and relaxing it with the learned potential PET-OMat"}, "values": {"conductivity_W_per_m_K": null}, "ground_state": {"method": "r²SCAN+U", "program": "dft", "energy_above_hull_meV_per_atom": 0, "magnetic_order": "antiferromagnetic"}, "notes_on_the_results": {"notes": ["Those differ slightly, which adds to the error of any difference between the runs, and can by itself fail a check.", "The conductivity isn't settled, since the fitted force constants miss the cubic forces by 33.4%, where the limit is 25%. That is a failure of the fit, which in a magnet or a metal can come of the electrons changing their state as the atoms move.", "Its phonons' widths are on average 8.2% of their frequencies, where we trust this perturbation theory only up to 8%. The solution itself came to 2.81 W/(m K), as a mean over directions. That and the figures below may be far off, and count as no values. In our tests, crystals that were too anharmonic mostly came out at 0.4 to 0.9 times their measured conductivities, but CuI at 4 times. The force constants were fitted to the forces in 84 randomly displaced supercells, with Born charges found by perturbation theory with PBEsol+U, on the crystal as relaxed in that, with a U of 3.32 eV on Co and 3.5 eV on Ru.", "By direction, the solution came to 2.48 W/(m K) in the plane of a and b, and 3.46 along c.", "The forces are those of the antiferromagnetic state that was calculated, at 0 K. Its spins or orbitals then have less symmetry than the crystal, so the fit averages the force constants over their domains, and misses the harmonic forces by 3.2%. Heat that the spins carry is left out, and so is their scattering of phonons. That scattering would lower the lattice's part, above all where the spins are disordered. In our test at 300 K, MnF₂, MnO and MnTe, and NiO and Fe₂O₃ with a U, came out at 0.7 to 1.4 times their measured conductivities, but Cr₂O₃ at 3.4 times.", "The heat capacity is 3.16 MJ/(m³ K). In displacements as large as classical thermal motion's, the cubic forces are 28% of the harmonic ones. The strongest bonds set that figure, which says little of a loosely held atom. Over all the modes, most of which carry little heat, the phonons' widths are on average 8.2% of their frequencies. Four-phonon collisions make 17% of the scattering of those that carry the heat.", "Half of the heat is carried by phonons below 67 cm⁻¹, and nine tenths below 278, in a spectrum that reaches 663. Half is carried by free paths of over 5.7 nm, in modes that hold 2.5% of the heat capacity. Half is carried by phonons that are faster than 3.0 km/s, and half by those that live longer than 1.9 ps. These medians follow whichever modes still carry the heat, so more scattering can raise them.", "By frequency, in steps of 50 cm⁻¹ from zero, the shares of the heat are 34, 41, 8, 4, 1, 3, 2, 1 and 2%, with 3% above 450. By branch, counted from the lowest at each wavevector, the first 6 carry 32, 30, 18, 1, 1 and 3%, and the other 18 together 15%.", "These are the 8 modes with the largest shares of the heat on this mesh of 1,089 wavevectors, each with its number of equivalent wavevectors, its frequency, speed and lifetime, and their joint share: branch 2 at q = (1/11, 0, 0), ×6, 18 cm⁻¹, 3.8 km/s, 18 ps, 4.2%; branch 1 at q = (1/11, 0, 0), ×6, 17 cm⁻¹, 3.9 km/s, 12 ps, 3.2%; branch 3 at q = (1/11, 0, 0), ×6, 28 cm⁻¹, 4.7 km/s, 6.1 ps, 2.3%; branch 2 at q = (0, 1/11, 1/3), ×6, 24 cm⁻¹, 3.1 km/s, 10 ps, 1.7%; branch 3 at q = (0, 0, 1/3), ×2, 36 cm⁻¹, 4.4 km/s, 8.0 ps, 1.2%; branch 2 at q = (1/11, 1/11, 1/3), ×6, 34 cm⁻¹, 3.6 km/s, 6.8 ps, 1.2%; branch 1 at q = (0, 1/11, 1/3), ×6, 21 cm⁻¹, 2.3 km/s, 13 ps, 1.2%; branch 3 at q = (1/11, 0, 1/3), ×6, 46 cm⁻¹, 4.2 km/s, 3.6 ps, 1.1%. The modes nearest Γ also stand for the longer waves that the mesh misses, so their shares, and those of the lowest frequencies, depend on the mesh. The four-phonon rates are sampled at random, so the lifetime and share of a mode that is scattered mostly that way can be far off.", "It would be 17% higher without four-phonon scattering, the same with one isotope of each element, and 1% lower by relaxation times, which treat every collision as resisting the flow. Tunnelling between modes gives 21% of it, or 0.60 W/(m K), which is left out of the shares of the heat above. Our own correction for the longest sound waves, which phono3py's mesh samples poorly, gives 6% of the conductivity. In grains of 100 nm, whose walls scatter every phonon, it is 2.58 W/(m K), or 92% as much. That includes 0.60 W/(m K) of tunnelling, which was calculated again with the walls' scattering added to the modes' widths. Of the heat in those grains, tunnelling aside, half is carried below 71 cm⁻¹ and nine tenths below 291, and the lowest three branches carry 78%. With tunnelling, the conductivity within such a grain is 2.28 W/(m K) along a, 2.28 along b and 3.16 along c. Tunnelling isn't calculated again for the mean values without four-phonon scattering and with one isotope of each element, but is held at 0.60 W/(m K).", "By the fitted force constants, the lowest optical mode at Γ is 137 cm⁻¹, with 100% of its kinetic energy on F; and the lowest mode of the waves that double the cell, at q = (0, 1/2, 1), is 65 cm⁻¹, with 40% of its kinetic energy on Ru, 33% on F and 27% on Co. A mode can be low because its atoms are heavy, so these shares needn't show which atom is held most loosely.", "At 600 K its phonons are strongly damped. Heat then also shifts their frequencies, which is left out, and can change the value by a third or more.", "A separate calculation of its harmonic spectrum, by frozen waves, found no imaginary mode at its own wavevectors.", "The remaining notes are on the crystal's structure and ground state.", "In its magnetic order, a distortion strains the crystal by up to 0.5% and shifts atoms by up to 0.03 Å, which is averaged out in the structure that is given.", "The crystal has moments on Ru, which has no U, and in our tests on such compounds the gap in r²SCAN+U was typically a third of HSE06's.", "The ground state leaves out spin–orbit coupling, which is strong on Ru, and can change or remove the moments, and with them the order and any gap."]}, "run_times": {"this_property": ["Drawing of randomly displaced supercells: 3 s on 4 vCPUs (AMD EPYC).", "r²SCAN+U single point, 87 runs (spin-polarised): from 38 s (48 atoms, 12 k-points) to 14 min (80 atoms, 20 k-points) on 16 vCPUs (AMD EPYC), summing to 6.2 h.", "r²SCAN+U single point (48 atoms, 12 k-points, spin-polarised): 11 min on 16 vCPUs (AMD EPYC).", "PBEsol+U single point, 4 runs (16 atoms, spin-polarised): from 8 s (24 k-points, light settings) to 14 s (54 k-points) on 4 vCPUs (AMD EPYC), summing to 46 s.", "PBEsol+U single point (16 atoms, 200 k-points, spin-polarised): 17 s on 16 vCPUs (AMD EPYC).", "PBEsol+U search for the lowest filling of the orbitals, 2 runs (16 atoms, 18 k-points, spin-polarised, light settings): 10 s to 4.0 min each on 4 vCPUs (AMD EPYC).", "PBEsol+U relaxation (16 atoms, 54 k-points, spin-polarised, 8 steps): 20 s on 16 vCPUs (AMD EPYC).", "PBEsol+U single point with band energies, 2 runs (16 atoms, 200 k-points, spin-polarised): 14 s (bands at 22 k-points) and 23 s (bands at 133 k-points) on 16 vCPUs (AMD EPYC).", "PBEsol+U DFPT permittivity and Born charges with their ground state (16 atoms, 72 k-points, further k-points of its own for the field's response, spin-polarised): 2.3 min on 16 vCPUs (AMD EPYC).", "phono3py and FourPhonon, phonon Boltzmann transport with three-phonon scattering and randomly sampled four-phonon processes, after a fit of force constants to given forces (8 atoms, 1,089 three-phonon q-points): 3.9 min on 16 vCPUs (AMD EPYC).", "Together these used 104 vCPU-hours."]}}